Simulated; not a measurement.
{"material": "amorphous Ti₀.₈Hf₀.₂O₂ on 4H-SiC", "family": "amorphous insulators on GaN and silicon carbide", "design": {"channel": "4H-SiC", "host": "Ti", "guest": "Hf", "share": 0.2, "nitrogen": 0}, "what": "one periodic stack of amorphous Ti₀.₈Hf₀.₂O₂ and 4H-SiC(0001), with two interfaces", "formula": "Hf6Ti24C120H24O72Si120", "method": "Quenched from the melt with the learned potential PET-MAD, and partly relaxed in r²SCAN with the channel's inner planes held. The barriers use this stack's line-up, HSE06 edges for the channel, and dielectric-dependent PBE0 edges for the vibrating glass. The channel is two mirrored halves, whose backs are capped with hydrogen and face each other across a gap.", "check_against_measurements": {"summary": "Barriers for holes were compared with 18 photoemission values from three groups, mostly of simple oxides on GaN. A change of insulator within one group's values was 0.63 eV off, against 1.03 eV for predicting no change, but among the metal oxides alone it was hardly better than predicting no change. Barriers for electrons failed the same check (1.6 eV off, no better than no change), and oxynitrides, the interface's own dipole and the other properties are unchecked.", "properties": {"barrier for holes": {"bar": "missed, with an error in a change of 0.63 eV, where 0.5 was allowed and predicting no change gives 1.03", "least_change_taken_as_resolved": "0.65 eV"}}, "failed": {"barrier for electrons": "an error in a change of 1.63 eV, against a bar of 0.50 and 1.60 for predicting no change"}}, "known_limit": "Against 12 measured cases on GaN and SiC, ten of this method's conduction edges were within about 0.8 eV, as often high as low. MgO's was about 3 eV too low, and that of an oxide of Al and Ti 1.5 eV too high. So a change in the barrier for electrons between insulators was no better than predicting none.", "caveats": ["By our own rule, a cell is partly crystallised if its cations' strongest Bragg peak is over half a perfect crystal's. Glassy ones have 0.15 to 0.4 of it, and some lie between.", "The hybrid's gaps of these glasses can miss those of real films by about 2 eV either way. Silica's is 9.9 eV against a measured 8.9 (Afanas'ev and Stesmans, 2000), and MgO's barriers on GaN are 2.3 eV for holes and 0.1 for electrons, against a measured 1.2 and 2.8 (Supardan and colleagues, 2019)."], "quench_ps": 13.8, "partly_crystallised": false, "strongest_bragg_peak_of_the_cations": 0.295, "barriers_ev": {"electrons": -0.419, "holes": 2.088}, "r2scan_gap_at_one_k_point_ev": 1.55, "largest_force_left_ev_angstrom": 0.078, "structure_from_learned_potential": {"lattice_angstrom": [[9.228, 5.328, 0.0], [-9.228, 5.328, 0.0], [0.0, 0.0, 43.328]], "sites_fractional": [["Si", 0.0025, 0.4964, 0.6317], ["Si", 0.1586, 0.8231, 0.6338], ["Si", 0.9985, 0.9942, 0.6333], ["Si", 0.1591, 0.3245, 0.6338], ["Si", 0.3355, 0.6708, 0.6307], ["Si", 0.3283, 0.1641, 0.6331], ["Si", 0.5031, 0.4976, 0.634], ["Si", 0.6615, 0.8309, 0.6326], ["Si", 0.4997, 0.9995, 0.6327], ["Si", 0.6643, 0.3304, 0.6314], ["Si", 0.8326, 0.6689, 0.6318], ["Si", 0.8291, 0.1657, 0.6315], ["C", 0.1658, 0.6639, 0.6169], ["C", 0.3289, 0.9954, 0.62], ["C", 0.163, 0.1631, 0.6179], ["C", 0.3315, 0.4964, 0.6207], ["C", 0.5004, 0.8353, 0.6166], ["C", 0.497, 0.3299, 0.618], ["C", 0.664, 0.6655, 0.6179], ["C", 0.8316, 0.9975, 0.6192], ["C", 0.6636, 0.1649, 0.617], ["C", 0.8336, 0.4993, 0.6188], ["C", 0.9994, 0.8314, 0.6173], ["C", 0.9983, 0.3293, 0.6172], ["Si", 0.1664, 0.6665, 0.5741], ["Si", 0.3322, 0.999, 0.5753], ["Si", 0.1658, 0.166, 0.5746], ["Si", 0.3328, 0.4988, 0.5754], ["Si", 0.5003, 0.8341, 0.5739], ["Si", 0.4992, 0.3327, 0.5745], ["Si", 0.666, 0.6665, 0.5745], ["Si", 0.8332, 0.9994, 0.5749], ["Si", 0.6659, 0.1662, 0.574], ["Si", 0.8336, 0.5, 0.5747], ["Si", 0.0003, 0.8333, 0.5743], ["Si", 0.0001, 0.3326, 0.5742], ["C", 0.1667, 0.5, 0.56], ["C", 0.3333, 0.8333, 0.56], ["C", 0.1667, 1.0, 0.56], ["C", 0.3333, 0.3333, 0.56], ["C", 0.5, 0.6667, 0.56], ["C", 0.5, 0.1667, 0.56], ["C", 0.6667, 0.5, 0.56], ["C", 0.8333, 0.8333, 0.56], ["C", 0.6667, 1.0, 0.56], ["C", 0.8333, 0.3333, 0.56], ["C", 0.0, 0.6667, 0.56], ["C", 0.0, 0.1667, 0.56], ["Si", 0.1667, 0.5, 0.5163], ["Si", 0.3333, 0.8333, 0.5163], ["Si", 0.1667, 1.0, 0.5163], ["Si", 0.3333, 0.3333, 0.5163], ["Si", 0.5, 0.6667, 0.5163], ["Si", 0.5, 0.1667, 0.5163], ["Si", 0.6667, 0.5, 0.5163], ["Si", 0.8333, 0.8333, 0.5163], ["Si", 0.6667, 1.0, 0.5163], ["Si", 0.8333, 0.3333, 0.5163], ["Si", 0.0, 0.6667, 0.5163], ["Si", 0.0, 0.1667, 0.5163], ["C", 0.1667, 0.6667, 0.5017], ["C", 0.3333, 0.0, 0.5017], ["C", 0.1667, 0.1667, 0.5017], ["C", 0.3333, 0.5, 0.5017], ["C", 0.5, 0.8333, 0.5017], ["C", 0.5, 0.3333, 0.5017], ["C", 0.6667, 0.6667, 0.5017], ["C", 0.8333, 0.0, 0.5017], ["C", 0.6667, 0.1667, 0.5017], ["C", 0.8333, 0.5, 0.5017], ["C", 0.0, 0.8333, 0.5017], ["C", 0.0, 0.3333, 0.5017], ["Si", 0.1667, 0.6667, 0.4581], ["Si", 0.3333, 0.0, 0.4581], ["Si", 0.1667, 0.1667, 0.4581], ["Si", 0.3333, 0.5, 0.4581], ["Si", 0.5, 0.8333, 0.4581], ["Si", 0.5, 0.3333, 0.4581], ["Si", 0.6667, 0.6667, 0.4581], ["Si", 0.8333, 0.0, 0.4581], ["Si", 0.6667, 0.1667, 0.4581], ["Si", 0.8333, 0.5, 0.4581], ["Si", 0.0, 0.8333, 0.4581], ["Si", 0.0, 0.3333, 0.4581], ["C", 1.0, 0.5, 0.4437], ["C", 0.1667, 0.8333, 0.4437], ["C", 0.0, 0.0, 0.4437], ["C", 0.1667, 0.3333, 0.4437], ["C", 0.3333, 0.6667, 0.4437], ["C", 0.3333, 0.1667, 0.4437], ["C", 0.5, 0.5, 0.4437], ["C", 0.6667, 0.8333, 0.4437], ["C", 0.5, 1.0, 0.4437], ["C", 0.6667, 0.3333, 0.4437], ["C", 0.8333, 0.6667, 0.4437], ["C", 0.8333, 0.1667, 0.4437], ["Si", 1.0, 0.5, 0.4], ["Si", 0.1667, 0.8333, 0.4], ["Si", 0.0, 0.0, 0.4], ["Si", 0.1667, 0.3333, 0.4], ["Si", 0.3333, 0.6667, 0.4], ["Si", 0.3333, 0.1667, 0.4], ["Si", 0.5, 0.5, 0.4], ["Si", 0.6667, 0.8333, 0.4], ["Si", 0.5, 1.0, 0.4], ["Si", 0.6667, 0.3333, 0.4], ["Si", 0.8333, 0.6667, 0.4], ["Si", 0.8333, 0.1667, 0.4], ["C", 0.1667, 0.6667, 0.3855], ["C", 0.3333, 0.0, 0.3855], ["C", 0.1667, 0.1667, 0.3855], ["C", 0.3333, 0.5, 0.3855], ["C", 0.5, 0.8333, 0.3855], ["C", 0.5, 0.3333, 0.3855], ["C", 0.6667, 0.6667, 0.3855], ["C", 0.8333, 0.0, 0.3855], ["C", 0.6667, 0.1667, 0.3855], ["C", 0.8333, 0.5, 0.3855], ["C", 0.0, 0.8333, 0.3855], ["C", 0.0, 0.3333, 0.3855], ["H", 0.1667, 0.6667, 0.3608], ["H", 0.3333, 0.0, 0.3608], ["H", 0.1667, 0.1667, 0.3608], ["H", 0.3333, 0.5, 0.3608], ["H", 0.5, 0.8333, 0.3608], ["H", 0.5, 0.3333, 0.3608], ["H", 0.6667, 0.6667, 0.3608], ["H", 0.8333, 0.0, 0.3608], ["H", 0.6667, 0.1667, 0.3608], ["H", 0.8333, 0.5, 0.3608], ["H", 0.0, 0.8333, 0.3608], ["H", 0.0, 0.3333, 0.3608], ["Si", 0.9954, 0.5037, 0.9975], ["Si", 0.1651, 0.8375, 0.9991], ["Si", 0.9989, 0.004, 0.0002], ["Si", 0.1674, 0.3385, 0.9993], ["Si", 0.3321, 0.6697, 0.0005], ["Si", 0.3354, 0.173, 0.9988], ["Si", 0.4988, 0.5042, 0.0003], ["Si", 0.6662, 0.8374, 0.0003], ["Si", 0.5008, 0.0047, 0.9998], ["Si", 0.6679, 0.3363, 0.002], ["Si", 0.8346, 0.6721, 0.0001], ["Si", 0.8328, 0.1688, 0.0], ["C", 0.1642, 0.6691, 0.0132], ["C", 0.3335, 0.0041, 0.0134], ["C", 0.1675, 0.1711, 0.0135], ["C", 0.3326, 0.5032, 0.0152], ["C", 0.4989, 0.8367, 0.0144], ["C", 0.5004, 0.3376, 0.0147], ["C", 0.6668, 0.6705, 0.0138], ["C", 0.8328, 0.0029, 0.015], ["C", 0.6669, 0.169, 0.0152], ["C", 0.833, 0.5046, 0.0148], ["C", 0.9998, 0.8371, 0.0149], ["C", 0.9993, 0.3374, 0.0129], ["Si", 0.1658, 0.6668, 0.0574], ["Si", 0.3333, 0.0007, 0.0576], ["Si", 0.167, 0.1675, 0.0576], ["Si", 0.333, 0.5003, 0.0583], ["Si", 0.4997, 0.8339, 0.0581], ["Si", 0.4997, 0.334, 0.0582], ["Si", 0.6668, 0.6673, 0.0579], ["Si", 0.8332, 0.0004, 0.0582], ["Si", 0.6667, 0.1667, 0.0584], ["Si", 0.8338, 0.5011, 0.0582], ["Si", 0.9999, 0.8338, 0.0581], ["Si", 1.0, 0.3343, 0.0574], ["C", 0.1667, 0.5, 0.0725], ["C", 0.3333, 0.8333, 0.0725], ["C", 0.1667, 1.0, 0.0725], ["C", 0.3333, 0.3333, 0.0725], ["C", 0.5, 0.6667, 0.0725], ["C", 0.5, 0.1667, 0.0725], ["C", 0.6667, 0.5, 0.0725], ["C", 0.8333, 0.8333, 0.0725], ["C", 0.6667, 1.0, 0.0725], ["C", 0.8333, 0.3333, 0.0725], ["C", 0.0, 0.6667, 0.0725], ["C", 0.0, 0.1667, 0.0725], ["Si", 0.1667, 0.5, 0.1162], ["Si", 0.3333, 0.8333, 0.1162], ["Si", 0.1667, 1.0, 0.1162], ["Si", 0.3333, 0.3333, 0.1162], ["Si", 0.5, 0.6667, 0.1162], ["Si", 0.5, 0.1667, 0.1162], ["Si", 0.6667, 0.5, 0.1162], ["Si", 0.8333, 0.8333, 0.1162], ["Si", 0.6667, 1.0, 0.1162], ["Si", 0.8333, 0.3333, 0.1162], ["Si", 0.0, 0.6667, 0.1162], ["Si", 0.0, 0.1667, 0.1162], ["C", 0.1667, 0.6667, 0.1308], ["C", 0.3333, 0.0, 0.1308], ["C", 0.1667, 0.1667, 0.1308], ["C", 0.3333, 0.5, 0.1308], ["C", 0.5, 0.8333, 0.1308], ["C", 0.5, 0.3333, 0.1308], ["C", 0.6667, 0.6667, 0.1308], ["C", 0.8333, 0.0, 0.1308], ["C", 0.6667, 0.1667, 0.1308], ["C", 0.8333, 0.5, 0.1308], ["C", 0.0, 0.8333, 0.1308], ["C", 0.0, 0.3333, 0.1308], ["Si", 0.1667, 0.6667, 0.1743], ["Si", 0.3333, 0.0, 0.1743], ["Si", 0.1667, 0.1667, 0.1743], ["Si", 0.3333, 0.5, 0.1743], ["Si", 0.5, 0.8333, 0.1743], ["Si", 0.5, 0.3333, 0.1743], ["Si", 0.6667, 0.6667, 0.1743], ["Si", 0.8333, 0.0, 0.1743], ["Si", 0.6667, 0.1667, 0.1743], ["Si", 0.8333, 0.5, 0.1743], ["Si", 0.0, 0.8333, 0.1743], ["Si", 0.0, 0.3333, 0.1743], ["C", 1.0, 0.5, 0.1887], ["C", 0.1667, 0.8333, 0.1887], ["C", 0.0, 0.0, 0.1887], ["C", 0.1667, 0.3333, 0.1887], ["C", 0.3333, 0.6667, 0.1887], ["C", 0.3333, 0.1667, 0.1887], ["C", 0.5, 0.5, 0.1887], ["C", 0.6667, 0.8333, 0.1887], ["C", 0.5, 1.0, 0.1887], ["C", 0.6667, 0.3333, 0.1887], ["C", 0.8333, 0.6667, 0.1887], ["C", 0.8333, 0.1667, 0.1887], ["Si", 1.0, 0.5, 0.2324], ["Si", 0.1667, 0.8333, 0.2324], ["Si", 0.0, 0.0, 0.2324], ["Si", 0.1667, 0.3333, 0.2324], ["Si", 0.3333, 0.6667, 0.2324], ["Si", 0.3333, 0.1667, 0.2324], ["Si", 0.5, 0.5, 0.2324], ["Si", 0.6667, 0.8333, 0.2324], ["Si", 0.5, 1.0, 0.2324], ["Si", 0.6667, 0.3333, 0.2324], ["Si", 0.8333, 0.6667, 0.2324], ["Si", 0.8333, 0.1667, 0.2324], ["C", 0.1667, 0.6667, 0.247], ["C", 0.3333, 0.0, 0.247], ["C", 0.1667, 0.1667, 0.247], ["C", 0.3333, 0.5, 0.247], ["C", 0.5, 0.8333, 0.247], ["C", 0.5, 0.3333, 0.247], ["C", 0.6667, 0.6667, 0.247], ["C", 0.8333, 0.0, 0.247], ["C", 0.6667, 0.1667, 0.247], ["C", 0.8333, 0.5, 0.247], ["C", 0.0, 0.8333, 0.247], ["C", 0.0, 0.3333, 0.247], ["H", 0.1667, 0.6667, 0.2717], ["H", 0.3333, 0.0, 0.2717], ["H", 0.1667, 0.1667, 0.2717], ["H", 0.3333, 0.5, 0.2717], ["H", 0.5, 0.8333, 0.2717], ["H", 0.5, 0.3333, 0.2717], ["H", 0.6667, 0.6667, 0.2717], ["H", 0.8333, 0.0, 0.2717], ["H", 0.6667, 0.1667, 0.2717], ["H", 0.8333, 0.5, 0.2717], ["H", 0.0, 0.8333, 0.2717], ["H", 0.0, 0.3333, 0.2717], ["Ti", 0.953, 0.7792, 0.7025], ["O", 0.5689, 0.4583, 0.8404], ["Ti", 0.3283, 0.0092, 0.8082], ["O", 0.4191, 0.7049, 0.7811], ["O", 0.1822, 0.3571, 0.9614], ["O", 0.7935, 0.3365, 0.9051], ["Ti", 0.235, 0.8966, 0.7426], ["O", 0.4872, 0.509, 0.9625], ["O", 0.5269, 0.4933, 0.6711], ["O", 0.9317, 0.6835, 0.904], ["Ti", 0.6243, 0.4477, 0.7016], ["Ti", 0.8488, 0.733, 0.7944], ["O", 0.9522, 0.2097, 0.877], ["O", 0.8192, 0.1528, 0.9621], ["Hf", 0.0113, 0.8611, 0.9356], ["Hf", 0.1809, 0.6433, 0.6994], ["O", 0.1304, 0.7847, 0.6708], ["O", 0.0597, 0.5256, 0.8804], ["O", 0.658, 0.7006, 0.7921], ["Ti", 0.1646, 0.1361, 0.6978], ["O", 0.3689, 0.0624, 0.763], ["Ti", 0.9022, 0.3483, 0.8741], ["O", 0.1972, 0.8276, 0.7853], ["Ti", 0.8217, 0.1805, 0.8037], ["O", 0.3337, 0.6616, 0.9624], ["O", 0.5155, 0.009, 0.6706], ["Hf", 0.9156, 0.4785, 0.7496], ["O", 0.8923, 0.9029, 0.8968], ["O", 0.8496, 0.5881, 0.7765], ["O", 0.444, 0.1284, 0.8449], ["Ti", 0.5827, 0.8629, 0.811], ["O", 0.3446, 0.8458, 0.7195], ["O", 0.3247, 0.538, 0.9015], ["O", 0.6072, 0.7802, 0.732], ["O", 0.26, 0.152, 0.8007], ["O", 0.5644, 0.2876, 0.7938], ["O", 0.9703, 0.9289, 0.7835], ["O", 0.3549, 0.1909, 0.9611], ["O", 0.2406, 0.597, 0.834], ["O", 0.4017, 0.4494, 0.785], ["Ti", 0.5125, 0.8265, 0.6996], ["O", 0.1661, 0.9537, 0.9001], ["O", 0.3469, 0.7035, 0.6678], ["O", 0.8329, 0.686, 0.6688], ["O", 0.5458, 0.2564, 0.7218], ["O", 0.8215, 0.1818, 0.6688], ["Ti", 0.8342, 0.017, 0.8745], ["O", 0.5223, 0.7155, 0.8398], ["O", 0.4503, 0.9222, 0.8122], ["O", 0.4686, 0.1151, 0.9055], ["O", 0.0738, 0.4528, 0.7232], ["O", 0.0965, 0.5463, 0.7779], ["O", 0.026, 0.4887, 0.669], ["Ti", 0.7873, 0.9681, 0.7381], ["Ti", 0.243, 0.6798, 0.7972], ["O", 0.3536, 0.6128, 0.7192], ["O", 0.994, 0.9996, 0.9627], ["O", 0.7324, 0.0053, 0.8361], ["Hf", 0.9991, 0.8364, 0.8663], ["O", 0.3316, 0.8174, 0.8838], ["O", 0.9705, 0.5045, 0.9605], ["Ti", 0.2549, 0.6248, 0.8754], ["O", 0.1298, 0.2917, 0.6719], ["Ti", 0.4644, 0.6079, 0.7491], ["Ti", 0.5132, 0.2515, 0.9351], ["O", 0.0048, 0.2173, 0.8029], ["O", 0.0078, 0.9841, 0.6709], ["O", 0.733, 0.9981, 0.7779], ["O", 0.1402, 0.9634, 0.7179], ["O", 0.6523, 0.0141, 0.7177], ["Ti", 0.0666, 0.0863, 0.8077], ["O", 0.518, 0.0148, 0.9616], ["O", 0.1947, 0.9127, 0.8417], ["O", 0.8426, 0.6792, 0.9616], ["O", 0.7786, 0.2955, 0.8378], ["O", 0.6716, 0.3347, 0.9639], ["O", 0.8053, 0.5475, 0.7162], ["O", 0.6571, 0.3232, 0.6693], ["Ti", 0.6689, 0.0027, 0.9424], ["O", 0.1535, 0.8432, 0.9617], ["O", 0.6029, 0.4197, 0.9163], ["O", 0.8138, 0.3005, 0.717], ["Hf", 0.4165, 0.2813, 0.7606], ["O", 0.6363, 0.8264, 0.6701], ["O", 0.5307, 0.4787, 0.7355], ["Ti", 0.6396, 0.1742, 0.6995], ["Ti", 0.5996, 0.3045, 0.8328], ["O", 0.0635, 0.7026, 0.7285], ["O", 0.9507, 0.1305, 0.7209], ["Ti", 0.3353, 0.5123, 0.9429], ["O", 0.6642, 0.8506, 0.9623], ["O", 0.8723, 0.7042, 0.8341], ["O", 0.8584, 0.841, 0.726], ["O", 0.3116, 0.1692, 0.6708], ["O", 0.9934, 0.0082, 0.8453], ["O", 0.254, 0.2391, 0.7314], ["Hf", 0.8199, 0.5058, 0.9315], ["Ti", 0.9732, 0.2914, 0.6986], ["O", 0.8195, 0.2956, 0.7759], ["Ti", 0.3338, 0.9867, 0.8797], ["Ti", 0.5129, 0.5631, 0.8178], ["O", 0.6918, 0.9939, 0.9012]]}, "structure_after_r2scan": {"lattice_angstrom": [[9.228, 5.328, 0.0], [-9.228, 5.328, 0.0], [0.0, 0.0, 43.328]], "sites_fractional": [["Si", 0.0038, 0.4955, 0.6318], ["Si", 0.1585, 0.8217, 0.634], ["Si", 0.0001, 0.9939, 0.6334], ["Si", 0.1613, 0.3242, 0.6335], ["Si", 0.3367, 0.6704, 0.6306], ["Si", 0.3295, 0.1635, 0.6332], ["Si", 0.5041, 0.497, 0.6339], ["Si", 0.6629, 0.8303, 0.6323], ["Si", 0.501, 0.9988, 0.6327], ["Si", 0.666, 0.3305, 0.6311], ["Si", 0.8325, 0.6673, 0.632], ["Si", 0.8303, 0.1654, 0.6314], ["C", 0.1668, 0.6634, 0.6171], ["C", 0.3295, 0.9944, 0.6205], ["C", 0.1645, 0.1625, 0.618], ["C", 0.3329, 0.4964, 0.6208], ["C", 0.5015, 0.8347, 0.6166], ["C", 0.498, 0.3292, 0.6181], ["C", 0.665, 0.6649, 0.6179], ["C", 0.833, 0.9975, 0.6194], ["C", 0.6646, 0.1645, 0.6171], ["C", 0.835, 0.499, 0.6189], ["C", 0.9994, 0.8301, 0.6176], ["C", 0.9993, 0.3287, 0.6173], ["Si", 0.1665, 0.6664, 0.5741], ["Si", 0.3322, 0.9986, 0.5753], ["Si", 0.166, 0.1658, 0.5746], ["Si", 0.3331, 0.4988, 0.5753], ["Si", 0.5005, 0.8341, 0.5738], ["Si", 0.4992, 0.3325, 0.5746], ["Si", 0.6661, 0.6664, 0.5745], ["Si", 0.8334, 0.9994, 0.5749], ["Si", 0.6659, 0.166, 0.574], ["Si", 0.834, 0.5001, 0.5747], ["Si", 0.0002, 0.833, 0.5744], ["Si", 0.0001, 0.3324, 0.5741], ["C", 0.1667, 0.5, 0.56], ["C", 0.3333, 0.8333, 0.56], ["C", 0.1667, 1.0, 0.56], ["C", 0.3333, 0.3333, 0.56], ["C", 0.5, 0.6667, 0.56], ["C", 0.5, 0.1667, 0.56], ["C", 0.6667, 0.5, 0.56], ["C", 0.8333, 0.8333, 0.56], ["C", 0.6667, 1.0, 0.56], ["C", 0.8333, 0.3333, 0.56], ["C", 0.0, 0.6667, 0.56], ["C", 0.0, 0.1667, 0.56], ["Si", 0.1667, 0.5, 0.5163], ["Si", 0.3333, 0.8333, 0.5163], ["Si", 0.1667, 1.0, 0.5163], ["Si", 0.3333, 0.3333, 0.5163], ["Si", 0.5, 0.6667, 0.5163], ["Si", 0.5, 0.1667, 0.5163], ["Si", 0.6667, 0.5, 0.5163], ["Si", 0.8333, 0.8333, 0.5163], ["Si", 0.6667, 1.0, 0.5163], ["Si", 0.8333, 0.3333, 0.5163], ["Si", 0.0, 0.6667, 0.5163], ["Si", 0.0, 0.1667, 0.5163], ["C", 0.1667, 0.6667, 0.5017], ["C", 0.3333, 0.0, 0.5017], ["C", 0.1667, 0.1667, 0.5017], ["C", 0.3333, 0.5, 0.5017], ["C", 0.5, 0.8333, 0.5017], ["C", 0.5, 0.3333, 0.5017], ["C", 0.6667, 0.6667, 0.5017], ["C", 0.8333, 0.0, 0.5017], ["C", 0.6667, 0.1667, 0.5017], ["C", 0.8333, 0.5, 0.5017], ["C", 0.0, 0.8333, 0.5017], ["C", 0.0, 0.3333, 0.5017], ["Si", 0.1667, 0.6667, 0.4581], ["Si", 0.3333, 0.0, 0.4581], ["Si", 0.1667, 0.1667, 0.4581], ["Si", 0.3333, 0.5, 0.4581], ["Si", 0.5, 0.8333, 0.4581], ["Si", 0.5, 0.3333, 0.4581], ["Si", 0.6667, 0.6667, 0.4581], ["Si", 0.8333, 0.0, 0.4581], ["Si", 0.6667, 0.1667, 0.4581], ["Si", 0.8333, 0.5, 0.4581], ["Si", 0.0, 0.8333, 0.4581], ["Si", 0.0, 0.3333, 0.4581], ["C", 1.0, 0.5, 0.4437], ["C", 0.1667, 0.8333, 0.4437], ["C", 0.0, 0.0, 0.4437], ["C", 0.1667, 0.3333, 0.4437], ["C", 0.3333, 0.6667, 0.4437], ["C", 0.3333, 0.1667, 0.4437], ["C", 0.5, 0.5, 0.4437], ["C", 0.6667, 0.8333, 0.4437], ["C", 0.5, 1.0, 0.4437], ["C", 0.6667, 0.3333, 0.4437], ["C", 0.8333, 0.6667, 0.4437], ["C", 0.8333, 0.1667, 0.4437], ["Si", 1.0, 0.5, 0.4], ["Si", 0.1667, 0.8333, 0.4], ["Si", 0.0, 0.0, 0.4], ["Si", 0.1667, 0.3333, 0.4], ["Si", 0.3333, 0.6667, 0.4], ["Si", 0.3333, 0.1667, 0.4], ["Si", 0.5, 0.5, 0.4], ["Si", 0.6667, 0.8333, 0.4], ["Si", 0.5, 1.0, 0.4], ["Si", 0.6667, 0.3333, 0.4], ["Si", 0.8333, 0.6667, 0.4], ["Si", 0.8333, 0.1667, 0.4], ["C", 0.1667, 0.6667, 0.3855], ["C", 0.3333, 0.0, 0.3855], ["C", 0.1667, 0.1667, 0.3855], ["C", 0.3333, 0.5, 0.3855], ["C", 0.5, 0.8333, 0.3855], ["C", 0.5, 0.3333, 0.3855], ["C", 0.6667, 0.6667, 0.3855], ["C", 0.8333, 0.0, 0.3855], ["C", 0.6667, 0.1667, 0.3855], ["C", 0.8333, 0.5, 0.3855], ["C", 0.0, 0.8333, 0.3855], ["C", 0.0, 0.3333, 0.3855], ["H", 0.1667, 0.6667, 0.3608], ["H", 0.3333, 0.0, 0.3608], ["H", 0.1667, 0.1667, 0.3608], ["H", 0.3333, 0.5, 0.3608], ["H", 0.5, 0.8333, 0.3608], ["H", 0.5, 0.3333, 0.3608], ["H", 0.6667, 0.6667, 0.3608], ["H", 0.8333, 0.0, 0.3608], ["H", 0.6667, 0.1667, 0.3608], ["H", 0.8333, 0.5, 0.3608], ["H", 0.0, 0.8333, 0.3608], ["H", 0.0, 0.3333, 0.3608], ["Si", 0.9965, 0.5022, 0.9977], ["Si", 0.1673, 0.8364, 0.9997], ["Si", 0.0001, 0.0023, 0.0002], ["Si", 0.1679, 0.3369, 0.9994], ["Si", 0.3331, 0.6684, 0.0005], ["Si", 0.3366, 0.1716, 0.999], ["Si", 0.4996, 0.5028, 0.0004], ["Si", 0.6671, 0.8368, 0.0004], ["Si", 0.5019, 0.0027, 0.0002], ["Si", 0.6689, 0.3351, 0.002], ["Si", 0.836, 0.6711, 0.0], ["Si", 0.8334, 0.1674, 0.0003], ["C", 0.1655, 0.6677, 0.0133], ["C", 0.335, 0.0034, 0.0136], ["C", 0.1684, 0.1698, 0.0134], ["C", 0.3334, 0.502, 0.0152], ["C", 0.4996, 0.835, 0.0146], ["C", 0.5017, 0.3367, 0.0146], ["C", 0.6679, 0.6697, 0.0136], ["C", 0.8341, 0.002, 0.0149], ["C", 0.6679, 0.1683, 0.0152], ["C", 0.8337, 0.5035, 0.0147], ["C", 0.001, 0.836, 0.015], ["C", 0.0001, 0.3362, 0.0129], ["Si", 0.166, 0.6664, 0.0575], ["Si", 0.3336, 0.0006, 0.0576], ["Si", 0.1671, 0.1672, 0.0576], ["Si", 0.3331, 0.5001, 0.0583], ["Si", 0.4997, 0.8335, 0.0581], ["Si", 0.5, 0.3338, 0.0581], ["Si", 0.667, 0.6672, 0.0578], ["Si", 0.8334, 0.0002, 0.0582], ["Si", 0.6668, 0.1666, 0.0584], ["Si", 0.8338, 0.5009, 0.0581], ["Si", 1.0, 0.8335, 0.0581], ["Si", 0.0, 0.334, 0.0574], ["C", 0.1667, 0.5, 0.0725], ["C", 0.3333, 0.8333, 0.0725], ["C", 0.1667, 1.0, 0.0725], ["C", 0.3333, 0.3333, 0.0725], ["C", 0.5, 0.6667, 0.0725], ["C", 0.5, 0.1667, 0.0725], ["C", 0.6667, 0.5, 0.0725], ["C", 0.8333, 0.8333, 0.0725], ["C", 0.6667, 1.0, 0.0725], ["C", 0.8333, 0.3333, 0.0725], ["C", 0.0, 0.6667, 0.0725], ["C", 0.0, 0.1667, 0.0725], ["Si", 0.1667, 0.5, 0.1162], ["Si", 0.3333, 0.8333, 0.1162], ["Si", 0.1667, 1.0, 0.1162], ["Si", 0.3333, 0.3333, 0.1162], ["Si", 0.5, 0.6667, 0.1162], ["Si", 0.5, 0.1667, 0.1162], ["Si", 0.6667, 0.5, 0.1162], ["Si", 0.8333, 0.8333, 0.1162], ["Si", 0.6667, 1.0, 0.1162], ["Si", 0.8333, 0.3333, 0.1162], ["Si", 0.0, 0.6667, 0.1162], ["Si", 0.0, 0.1667, 0.1162], ["C", 0.1667, 0.6667, 0.1308], ["C", 0.3333, 0.0, 0.1308], ["C", 0.1667, 0.1667, 0.1308], ["C", 0.3333, 0.5, 0.1308], ["C", 0.5, 0.8333, 0.1308], ["C", 0.5, 0.3333, 0.1308], ["C", 0.6667, 0.6667, 0.1308], ["C", 0.8333, 0.0, 0.1308], ["C", 0.6667, 0.1667, 0.1308], ["C", 0.8333, 0.5, 0.1308], ["C", 0.0, 0.8333, 0.1308], ["C", 0.0, 0.3333, 0.1308], ["Si", 0.1667, 0.6667, 0.1743], ["Si", 0.3333, 0.0, 0.1743], ["Si", 0.1667, 0.1667, 0.1743], ["Si", 0.3333, 0.5, 0.1743], ["Si", 0.5, 0.8333, 0.1743], ["Si", 0.5, 0.3333, 0.1743], ["Si", 0.6667, 0.6667, 0.1743], ["Si", 0.8333, 0.0, 0.1743], ["Si", 0.6667, 0.1667, 0.1743], ["Si", 0.8333, 0.5, 0.1743], ["Si", 0.0, 0.8333, 0.1743], ["Si", 0.0, 0.3333, 0.1743], ["C", 1.0, 0.5, 0.1887], ["C", 0.1667, 0.8333, 0.1887], ["C", 0.0, 0.0, 0.1887], ["C", 0.1667, 0.3333, 0.1887], ["C", 0.3333, 0.6667, 0.1887], ["C", 0.3333, 0.1667, 0.1887], ["C", 0.5, 0.5, 0.1887], ["C", 0.6667, 0.8333, 0.1887], ["C", 0.5, 1.0, 0.1887], ["C", 0.6667, 0.3333, 0.1887], ["C", 0.8333, 0.6667, 0.1887], ["C", 0.8333, 0.1667, 0.1887], ["Si", 1.0, 0.5, 0.2324], ["Si", 0.1667, 0.8333, 0.2324], ["Si", 0.0, 0.0, 0.2324], ["Si", 0.1667, 0.3333, 0.2324], ["Si", 0.3333, 0.6667, 0.2324], ["Si", 0.3333, 0.1667, 0.2324], ["Si", 0.5, 0.5, 0.2324], ["Si", 0.6667, 0.8333, 0.2324], ["Si", 0.5, 1.0, 0.2324], ["Si", 0.6667, 0.3333, 0.2324], ["Si", 0.8333, 0.6667, 0.2324], ["Si", 0.8333, 0.1667, 0.2324], ["C", 0.1667, 0.6667, 0.247], ["C", 0.3333, 0.0, 0.247], ["C", 0.1667, 0.1667, 0.247], ["C", 0.3333, 0.5, 0.247], ["C", 0.5, 0.8333, 0.247], ["C", 0.5, 0.3333, 0.247], ["C", 0.6667, 0.6667, 0.247], ["C", 0.8333, 0.0, 0.247], ["C", 0.6667, 0.1667, 0.247], ["C", 0.8333, 0.5, 0.247], ["C", 0.0, 0.8333, 0.247], ["C", 0.0, 0.3333, 0.247], ["H", 0.1667, 0.6667, 0.2717], ["H", 0.3333, 0.0, 0.2717], ["H", 0.1667, 0.1667, 0.2717], ["H", 0.3333, 0.5, 0.2717], ["H", 0.5, 0.8333, 0.2717], ["H", 0.5, 0.3333, 0.2717], ["H", 0.6667, 0.6667, 0.2717], ["H", 0.8333, 0.0, 0.2717], ["H", 0.6667, 0.1667, 0.2717], ["H", 0.8333, 0.5, 0.2717], ["H", 0.0, 0.8333, 0.2717], ["H", 0.0, 0.3333, 0.2717], ["Ti", 0.9571, 0.7708, 0.7025], ["O", 0.6, 0.458, 0.8386], ["Ti", 0.3643, 0.0218, 0.8077], ["O", 0.4354, 0.7038, 0.7813], ["O", 0.1829, 0.3544, 0.9614], ["O", 0.8127, 0.344, 0.9037], ["Ti", 0.243, 0.8957, 0.7428], ["O", 0.488, 0.5049, 0.9624], ["O", 0.5289, 0.4925, 0.671], ["O", 0.9425, 0.6851, 0.9041], ["Ti", 0.6365, 0.4549, 0.7001], ["Ti", 0.8713, 0.73, 0.7957], ["O", 0.9735, 0.2153, 0.8778], ["O", 0.8189, 0.1507, 0.9623], ["Hf", 0.0204, 0.8598, 0.9361], ["Hf", 0.1853, 0.6416, 0.6991], ["O", 0.1269, 0.7804, 0.6712], ["O", 0.081, 0.5345, 0.8809], ["O", 0.6849, 0.7106, 0.795], ["Ti", 0.1679, 0.1309, 0.6981], ["O", 0.3793, 0.0627, 0.7609], ["Ti", 0.9253, 0.3552, 0.8738], ["O", 0.2258, 0.8335, 0.7863], ["Ti", 0.8431, 0.1759, 0.8028], ["O", 0.3361, 0.6593, 0.9624], ["O", 0.5208, 0.0078, 0.6709], ["Hf", 0.9248, 0.4757, 0.7497], ["O", 0.9164, 0.911, 0.8964], ["O", 0.8503, 0.5736, 0.7778], ["O", 0.4703, 0.1324, 0.8472], ["Ti", 0.6049, 0.8606, 0.8116], ["O", 0.3504, 0.8448, 0.719], ["O", 0.336, 0.5323, 0.9012], ["O", 0.6131, 0.7818, 0.7315], ["O", 0.2826, 0.1553, 0.8013], ["O", 0.5635, 0.253, 0.7945], ["O", 0.0008, 0.9203, 0.7835], ["O", 0.3571, 0.1886, 0.9612], ["O", 0.2549, 0.6001, 0.8337], ["O", 0.4275, 0.4523, 0.785], ["Ti", 0.5175, 0.8292, 0.6988], ["O", 0.1852, 0.9481, 0.9009], ["O", 0.3498, 0.7049, 0.6678], ["O", 0.8286, 0.678, 0.6694], ["O", 0.5606, 0.2636, 0.7214], ["O", 0.8233, 0.182, 0.669], ["Ti", 0.854, 0.0218, 0.8754], ["O", 0.534, 0.7101, 0.8399], ["O", 0.4876, 0.9392, 0.8111], ["O", 0.4866, 0.1144, 0.9075], ["O", 0.0837, 0.4511, 0.7231], ["O", 0.1071, 0.5455, 0.7776], ["O", 0.0296, 0.4875, 0.6692], ["Ti", 0.7972, 0.9669, 0.7366], ["Ti", 0.2569, 0.6765, 0.7965], ["O", 0.3599, 0.6126, 0.7189], ["O", 0.9966, 0.9955, 0.9627], ["O", 0.7551, 0.0016, 0.8358], ["Hf", 0.0265, 0.8434, 0.8664], ["O", 0.3598, 0.8193, 0.8844], ["O", 0.9733, 0.5022, 0.9606], ["Ti", 0.2752, 0.6269, 0.8753], ["O", 0.1348, 0.2923, 0.6717], ["Ti", 0.4733, 0.6088, 0.748], ["Ti", 0.517, 0.2535, 0.9354], ["O", 0.0255, 0.2132, 0.8017], ["O", 0.0114, 0.9836, 0.6711], ["O", 0.7562, 0.9951, 0.7772], ["O", 0.1444, 0.9585, 0.7176], ["O", 0.6603, 0.0161, 0.7176], ["Ti", 0.0889, 0.0824, 0.8071], ["O", 0.5203, 0.0101, 0.9622], ["O", 0.2256, 0.921, 0.8424], ["O", 0.8477, 0.678, 0.9614], ["O", 0.8019, 0.2939, 0.8373], ["O", 0.6746, 0.3345, 0.9637], ["O", 0.8187, 0.5515, 0.7165], ["O", 0.6635, 0.325, 0.6693], ["Ti", 0.6715, 0.0025, 0.9423], ["O", 0.1598, 0.8416, 0.9623], ["O", 0.6116, 0.4198, 0.9157], ["O", 0.8229, 0.3007, 0.7172], ["Hf", 0.4315, 0.2814, 0.7593], ["O", 0.6404, 0.8255, 0.67], ["O", 0.542, 0.4818, 0.7344], ["Ti", 0.6501, 0.1753, 0.6987], ["Ti", 0.6229, 0.2984, 0.8325], ["O", 0.0715, 0.7, 0.7297], ["O", 0.9627, 0.131, 0.7198], ["Ti", 0.3365, 0.5091, 0.9432], ["O", 0.6657, 0.8511, 0.9623], ["O", 0.9044, 0.7027, 0.8345], ["O", 0.867, 0.8402, 0.7263], ["O", 0.3147, 0.1677, 0.6711], ["O", 0.0183, 0.0115, 0.8449], ["O", 0.2633, 0.2329, 0.7323], ["Hf", 0.8269, 0.5068, 0.9311], ["Ti", 0.9814, 0.2919, 0.6979], ["O", 0.8373, 0.2929, 0.776], ["Ti", 0.3544, 0.9853, 0.8807], ["Ti", 0.5372, 0.5621, 0.8179], ["O", 0.7104, 0.9976, 0.901]]}, "definitions": "The barrier for holes is the channel's valence edge less the insulator's, and that for electrons is the insulator's conduction edge less the channel's. By our own rule, the glass's valence edge passes over one filled level for every 20 anions, which in oxides usually puts it 0.2 to 0.7 eV under the highest, and with nitrogen can put it further. Its conduction edge passes over up to as many empty levels that are spread over fewer than ten atoms.", "run_times": ["r²SCAN and HSE06 on the channel's crystal (8 atoms): 8 s on 16 vCPUs (Intel Xeon).", "melt, quench and vibrations of the glass with PET-MAD, 6 runs (105 atoms): 1,801 to 2,863 s each on 4 vCPUs (AMD EPYC).", "r²SCAN relaxation of the glass in the DFT code, 6 runs (105 atoms): 238 to 705 s each on 16 vCPUs (AMD EPYC, Intel Xeon).", "levels of the glass in the DFT code, once with HSE06 and twice with dielectric-dependent PBE0, 6 runs (105 atoms): 349 to 1,155 s each on 16 vCPUs (AMD EPYC, Intel Xeon).", "melt and quench of the insulator on the channel with PET-MAD, 10 runs (270 atoms): 1,122 to 3,413 s each on 16 vCPUs (AMD EPYC, Intel Xeon).", "r²SCAN relaxation of the stack in the DFT code, 10 runs (366 atoms): 233 to 692 s each on 16 vCPUs (AMD EPYC, Intel Xeon)."]}